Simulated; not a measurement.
{"formula": "CsGeBr3", "space_group": "R3m", "property": "an insulator's band gap by Slater's half-occupation idea, a semilocal stand-in for GW", "method": {"name": "the DFT-1/2 method, starting from the crystal as relaxed in r²SCAN+rVV10", "program": "VASP 6.6.1; Quantum ESPRESSO 7.5 for the free atoms' tabulated potentials", "run_in": "PBEsol-1/2", "in_general": "Ferreira, Marques and Teles's method (2008) adds to PBEsol the change in an atom's potential on losing half an electron, cut off to give the widest gap. It is self-consistent, without spin–orbit coupling. Quantum ESPRESSO's atomic code gives that change in the potential, and VASP the levels. Our own scripts trim the change, add it to the PAW data, choose the shells and radii, and find the band edges.", "caveats": ["Its base functional and its rule for d shells were kept here partly because the alternatives overshot measured gaps further, and this crystal may have been among those compared."]}, "values": {"band_gap_in_PBEsol-1/2_in_eV": 2.16, "excess_of_the_least_direct_gap_over_the_band_gap_in_PBEsol-1/2_in_eV": 0}, "structure": {"cell": {"a": 7.827, "c": 9.849}, "sites": [["Cs", "3a", 0, 0, 0], ["Ge", "3a", 0, 0, 0.4767], ["Br", "9b", 0.1606, 0.8394, 0.3423]], "relaxed_in": "r²SCAN+rVV10", "starting_structure": "a calculated one from the Materials Project"}, "notes_on_the_results": {"notes": ["Band gap in PBEsol-1/2, by VASP, on the structure that r²SCAN+rVV10 gave: 2.16 eV, direct, at the zone-boundary point k = (0, 0, 1.5). Here k is in the reciprocal axes of the conventional cell.", "In plain PBEsol, the valence top's projection on the atoms' orbitals is 54% Br p and 38% Ge s. Half an electron was taken from each of Br 4p and Ge 4s.", "The radii were scanned on a coarser k-mesh, where plain PBEsol gives a gap of 0.89 eV. Each shell was scanned with the other kept shells corrected. With Br 4p's potential cut off at 1.47, 1.72 and 2.01 Å, the gap is 2.05, 2.17 and 2.02 eV, against 1.14 without it, so 1.70 Å was taken, at the peak of a curve through those. With Ge 4s's potential cut off at 0.89, 1.04 and 1.22 Å, the gap is 2.12, 2.17 and 2.12 eV, against 1.86 without it, so 1.04 Å was taken.", "With the correction, the projection is 57% Br p and 40% Ge s at the valence top, and 76% Ge p at the conduction bottom.", "Band gap in r²SCAN+rVV10 itself, by our DFT code in the ground state: 1.20 eV, direct, at the zone-boundary point k = (0, 0, 1.5)."]}, "run_times": {"this_calculation": ["VASP, PBEsol-1/2 ground state and band-edge search, with the coarser runs that choose the correction (5 atoms, 54 k-points): 3.0 min on 16 vCPUs (AMD EPYC)."]}}